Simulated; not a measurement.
{"formula": "Ag5SbS4", "space_group": "Cmc2_1", "property": "an insulator's gap by self-consistent GW, the same whatever the starting functional", "method": {"name": "QSGW, starting from the crystal as relaxed in r²SCAN", "program": "VASP 6.6.1; our DFT code", "as_run": ["QSGW, by VASP on top of our DFT code's G₀W₀, on the structure that r²SCAN relaxed in our DFT code, without spin–orbit coupling or phonons. Starting from HSE06, the levels and orbitals are iterated in both G and the screening."], "by_quantity": ["band gap, least direct gap: QSGW"], "in_general": "Quasiparticle self-consistent GW iterates the levels and orbitals until they reproduce themselves, so it doesn't depend on the starting functional. Its screening lacks the attraction between electrons and holes and is too weak, so its gaps were 0.55 eV wider than measured ones on average over 154 crystals (Großmann and colleagues, 2025). Spin–orbit coupling and phonons, which both narrow gaps, are left out. Our DFT code calculates the first step and VASP the further cycles. Our own scripts extrapolate the first step in plane waves and k-points, add the cycles' change, corrected for their coarse mesh, and interpolate onto denser bands."}, "notes": ["QSGW, by VASP on top of our DFT code's G₀W₀, on the structure that r²SCAN relaxed in our DFT code, without spin–orbit coupling or phonons. Starting from HSE06, the levels and orbitals are iterated in both G and the screening."], "values": {"band_gap_by_QSGW_in_eV": 1.89, "least_direct_gap_by_QSGW_in_eV": 1.89}, "structure": {"cell": {"a": 7.79, "b": 12.387, "c": 8.811}, "sites": [["Ag", "4a", 0, 0.1426, 0], ["Ag", "8b", 0.1927, 0.0592, 0.3485], ["Ag", "8b", 0.1845, 0.3776, 0.161], ["Sb", "4a", 0, 0.3267, 0.5645], ["S", "4a", 0, 0.0254, 0.6522], ["S", "4a", 0, 0.4843, 0.9713], ["S", "8b", 0.2318, 0.2659, 0.3974]], "relaxed_in": "r²SCAN", "starting_structure": "a measured one from the Crystallography Open Database"}, "notes_on_the_results": {"notes": ["Band gap by QSGW: 1.89 eV, direct, at Γ.", "Between the two edge states HSE06 gives a gap of 1.56 eV, one step of GW from it gives 1.70 and QSGW gives 1.89.", "Spin–orbit coupling narrows r²SCAN's gap by 0.03 eV, which isn't included."], "on_the_method": {"caveats": ["The numerical error is about ±0.09 eV, its largest part from the first step's extrapolations."], "uncertainty_of_the_calculation": {"band gap": "0.09 eV"}}}, "run_times": {"this_calculation": ["Our DFT code, G₀W₀@HSE06 quasiparticle energies with their ground state, 2 runs (20 atoms, 1,099 bands, 100 eV screening cutoff): 69 s (8 k-points) and 2.6 min (16 k-points) on 16 vCPUs (AMD EPYC).", "Our DFT code, G₀W₀@r²SCAN quasiparticle energies with their ground state, 2 runs (20 atoms, 2 k-points): 26 s (1,099 bands, 100 eV screening cutoff) and 55 s (1,179 bands, 105 eV screening cutoff) on 4 vCPUs (Intel Xeon).", "Our DFT code, G₀W₀@r²SCAN quasiparticle energies with their ground state (20 atoms, 2 k-points, 2,186 bands, 165 eV screening cutoff): 31 s on 16 vCPUs (AMD EPYC).", "Our DFT code, G₀W₀@r²SCAN quasiparticle energies with their ground state (20 atoms, 2 k-points, 4,187 bands, 260 eV screening cutoff): 1.9 min on 60 vCPUs (AMD EPYC).", "Our DFT code, r²SCAN single point with band energies, 2 runs (20 atoms, 36 k-points): 21 s (bands at 4 k-points) and 23 s (bands at 1 k-point) on 4 vCPUs (Intel Xeon).", "Our DFT code, r²SCAN+SOC single point with band energies (20 atoms, 36 k-points, with a search for the band edges over many further k-points): 61 s on 16 vCPUs (AMD EPYC)."]}}